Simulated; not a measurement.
{"material": "amorphous Si₈₈B₆Sr₆ oxide", "family": "silicate glasses and oxynitrides", "design": {"base": "Si", "second": "B", "second_percent": 6, "third": "Sr", "third_percent": 6, "fourth": null, "fourth_percent": 0, "nitrogen": 0}, "nominal_atomic_percent": {"B": 2.06, "O": 65.64, "Si": 30.24, "Sr": 2.06}, "method": "One cell of this glass, which learned potentials quenched from the melt and DFT then relaxed. One cell's values scatter about the glass's. Springs kept the hot anions from pairing. So fast a quench leaves more disorder than a real glass has, and the composition may really crystallise or unmix. VASP then calculated the cells in r²SCAN+rVV10 at one k-point, without spin. A cell counts as relaxed if no force is over 0.15 eV/Å. A learned potential proposes how the ions follow a strain or a field, and directions in which it slides are pinned. That can leave one cell's modulus a fifth too high. The moduli are Voigt's averages, an upper bound. Neighbours are counted within 1.32 times the cation's usual distance to its three nearest anions, and their means are over the cations. The mean bond length averages each kind of bond's median. The formation energy is from the elements' crystals and molecules, whose runs had their own cutoff and k-meshes, with no correction. The electrons' responses are plain r²SCAN's. The spectrum is of independent electrons on a finer mesh, with the empty bands raised by HSE06's shift. Tauc's line is fitted where α is 30,000 to 200,000 per cm, and no gap is given where it ends well below the cells' lowest transitions. The index is at 633 nm, from ε∞ in a finite field, with that spectrum's dispersion.", "check_against_measurements": {"summary": "Against measurements on dense films and bulk glasses of oxides and oxynitrides, this method's mean error, and its root-mean-square error in a change, were: density 1% low and 5% (45 cases); Young's modulus 18% low and 21% (29 cases); index 1% high and 3% (34 cases); dielectric constant κ 3% low and 37% (76 cases); Tauc gap 13% low and 23% (31 cases, and 1 with no value). Over amorphous materials of all sorts, they were 1% high and 2% for 50 bond lengths, and 1% high and 13% for 53 coordination numbers. No formation energy or thermal conductivity was compared.", "properties": {"density": {"bar": "met", "least_change_taken_as_resolved": "12%"}, "Young's modulus": {"bar": "missed, with an error in a change of 21% (23% among films), against a bar of 11% and 64% for predicting no change", "least_change_taken_as_resolved": "26%"}, "refractive index": {"bar": "missed, with an error in a change of 4.1% among films, against a bar of 3.5% and 19% for predicting no change", "least_change_taken_as_resolved": "7%"}, "dielectric constant κ": {"bar": "missed, with an error in a change of 37% (45% among films), against a bar of 15% and 90% for predicting no change", "least_change_taken_as_resolved": "57%"}, "Tauc gap": {"bar": "missed, with an error in a change of 23%, against a bar of 9% and 39% for predicting no change", "least_change_taken_as_resolved": "26%"}, "mean bond length": {"bar": "missed, with an error in a change of 2.7% among films, against a bar of 2% and 22% for predicting no change", "least_change_taken_as_resolved": "4%"}, "mean coordination number": {"bar": "missed, with an error in a change of 13% (15% among films), against a bar of 10% and 69% for predicting no change", "least_change_taken_as_resolved": "17%"}}}, "atoms_in_the_cell": {"B": 2, "O": 65, "Si": 30, "Sr": 2}, "density_g_per_cm3": 2.393, "youngs_modulus_gpa": 69.53, "mean_coordination": 4.029, "mean_bond_length_angstrom": 1.686, "formation_energy_ev_per_atom": -2.979, "bulk_modulus_gpa": 45.078, "shear_modulus_gpa": 27.971, "failures": [], "structure_from_the_learned_potential": {"cubic_cell_side_angstrom": 11.316, "positions_angstrom": {"B": [[9.107, 4.468, 8.523], [5.463, 7.248, 7.558]], "O": [[6.958, 9.143, 5.914], [7.646, 9.701, 8.276], [6.133, 7.045, 4.494], [6.898, 8.348, 10.508], [6.726, 9.149, 3.323], [0.303, 2.051, 10.077], [0.267, 0.894, 7.766], [1.409, 0.321, 0.943], [0.299, 10.977, 3.829], [8.268, 3.581, 7.887], [9.891, 4.063, 9.555], [4.616, 1.259, 8.963], [7.832, 5.444, 5.679], [5.09, 3.809, 0.029], [2.317, 6.769, 10.604], [9.245, 7.58, 6.223], [2.399, 10.612, 5.252], [0.853, 3.454, 7.399], [7.036, 1.842, 9.295], [9.075, 5.771, 8.105], [4.608, 9.317, 4.938], [0.527, 1.859, 5.335], [9.358, 10.192, 6.444], [6.048, 2.545, 6.827], [2.313, 0.362, 9.278], [6.809, 6.958, 7.473], [8.81, 10.198, 10.545], [2.663, 4.993, 6.303], [6.222, 10.729, 10.143], [5.564, 1.279, 0.194], [9.418, 0.732, 0.965], [0.19, 8.995, 5.548], [1.266, 5.811, 8.345], [4.494, 6.899, 6.682], [8.304, 9.737, 1.676], [5.034, 7.969, 8.649], [10.57, 1.986, 3.048], [5.084, 4.874, 5.216], [4.889, 0.617, 5.227], [2.683, 1.623, 7.024], [9.318, 9.166, 4.079], [0.918, 6.27, 2.958], [5.559, 2.68, 2.354], [5.841, 4.163, 8.822], [6.974, 2.051, 4.424], [0.015, 5.487, 5.904], [3.725, 11.186, 2.211], [0.178, 10.734, 10.126], [6.999, 4.581, 3.472], [1.915, 9.155, 0.204], [1.801, 8.736, 3.508], [1.884, 1.646, 3.13], [4.368, 8.402, 11.176], [10.344, 3.221, 0.7], [8.233, 2.72, 2.185], [7.216, 0.361, 6.468], [8.55, 7.122, 2.678], [3.091, 7.336, 1.811], [3.256, 2.221, 1.05], [10.81, 9.776, 1.027], [3.974, 10.675, 7.286], [0.921, 4.534, 10.653], [5.454, 6.124, 10.471], [3.244, 6.659, 4.338], [3.358, 4.676, 9.539]], "Si": [[7.789, 10.222, 6.773], [2.856, 7.864, 0.321], [3.961, 10.64, 5.643], [0.493, 1.274, 3.837], [2.62, 0.936, 1.865], [1.929, 5.444, 9.761], [6.792, 3.025, 8.18], [9.894, 8.939, 5.572], [1.187, 9.797, 4.521], [7.465, 9.716, 9.84], [4.816, 2.535, 0.941], [6.942, 3.001, 3.111], [0.717, 0.7, 9.31], [9.672, 2.143, 1.708], [3.386, 0.641, 8.111], [0.82, 10.307, 0.258], [8.308, 8.638, 2.914], [8.256, 6.467, 6.889], [5.851, 0.974, 9.943], [3.815, 5.852, 5.608], [9.384, 10.454, 0.724], [6.047, 8.632, 4.698], [11.025, 3.474, 10.549], [1.082, 1.976, 6.836], [6.502, 5.486, 4.717], [2.176, 7.163, 3.187], [6.236, 1.397, 5.704], [4.891, 4.682, 10.017], [5.444, 7.688, 10.176], [1.12, 5.012, 6.899]], "Sr": [[10.214, 5.652, 3.821], [5.546, 10.164, 1.373]]}}, "structure_relaxed_by_dft": {"cubic_cell_side_angstrom": 11.3, "positions_angstrom": {"B": [[9.107, 4.449, 8.504], [5.456, 7.236, 7.551]], "O": [[6.946, 9.124, 5.908], [7.652, 9.675, 8.262], [6.116, 7.035, 4.487], [6.904, 8.324, 10.494], [6.716, 9.144, 3.323], [0.317, 2.041, 10.079], [0.26, 0.893, 7.762], [1.398, 0.315, 0.953], [0.293, 10.965, 3.819], [8.269, 3.566, 7.852], [9.884, 4.034, 9.533], [4.606, 1.268, 8.971], [7.826, 5.444, 5.663], [5.087, 3.793, 0.014], [2.331, 6.76, 10.584], [9.227, 7.582, 6.227], [2.385, 10.61, 5.254], [0.829, 3.462, 7.394], [7.038, 1.836, 9.277], [9.066, 5.757, 8.096], [4.592, 9.304, 4.939], [0.528, 1.858, 5.334], [9.347, 10.193, 6.419], [6.032, 2.546, 6.813], [2.308, 0.341, 9.27], [6.801, 6.937, 7.475], [8.805, 10.19, 10.531], [2.642, 4.98, 6.281], [6.217, 10.705, 10.12], [5.571, 1.271, 0.202], [9.42, 0.728, 0.966], [0.199, 8.98, 5.541], [1.267, 5.818, 8.331], [4.481, 6.877, 6.684], [8.288, 9.722, 1.676], [5.032, 7.979, 8.634], [10.546, 1.988, 3.05], [5.077, 4.858, 5.21], [4.872, 0.628, 5.205], [2.673, 1.636, 7.035], [9.311, 9.147, 4.069], [0.913, 6.269, 2.96], [5.533, 2.683, 2.357], [5.856, 4.163, 8.806], [6.97, 2.042, 4.409], [11.29, 5.501, 5.906], [3.722, 11.176, 2.221], [0.17, 10.707, 10.12], [6.989, 4.574, 3.46], [1.918, 9.141, 0.201], [1.813, 8.735, 3.497], [1.879, 1.654, 3.127], [4.37, 8.404, 11.162], [10.328, 3.222, 0.7], [8.206, 2.703, 2.166], [7.19, 0.358, 6.464], [8.514, 7.1, 2.677], [3.097, 7.322, 1.81], [3.244, 2.209, 1.03], [10.794, 9.743, 1.04], [3.981, 10.672, 7.277], [0.928, 4.527, 10.634], [5.435, 6.12, 10.447], [3.247, 6.659, 4.334], [3.358, 4.662, 9.507]], "Si": [[7.778, 10.208, 6.761], [2.862, 7.855, 0.321], [3.951, 10.635, 5.632], [0.488, 1.281, 3.834], [2.613, 0.936, 1.864], [1.935, 5.436, 9.743], [6.794, 3.019, 8.159], [9.887, 8.929, 5.565], [1.187, 9.789, 4.511], [7.466, 9.696, 9.825], [4.805, 2.526, 0.936], [6.926, 2.996, 3.1], [0.713, 0.689, 9.307], [9.656, 2.144, 1.704], [3.383, 0.644, 8.111], [0.814, 10.284, 0.267], [8.29, 8.622, 2.911], [8.247, 6.459, 6.884], [5.853, 0.97, 9.932], [3.805, 5.836, 5.603], [9.375, 10.434, 0.728], [6.029, 8.622, 4.694], [11.017, 3.464, 10.535], [1.071, 1.982, 6.837], [6.492, 5.478, 4.705], [2.179, 7.157, 3.185], [6.221, 1.4, 5.69], [4.891, 4.673, 9.992], [5.441, 7.684, 10.16], [1.105, 5.016, 6.889]], "Sr": [[10.192, 5.644, 3.809], [5.54, 10.153, 1.38]]}}, "run_times": ["melt and quench on the learned potential PET-MAD-S 1.6 (with VASP's single points, to correct its pressure), 6 runs (99 atoms): 5,548 to 9,981 s each on 4 vCPUs (AMD EPYC).", "r²SCAN+rVV10 relaxation in VASP, 6 runs (99 atoms): 195 to 777 s each on 16 vCPUs (AMD EPYC).", "r²SCAN response to a field in VASP, 4 runs (99 atoms): 772 to 1,520 s each on 16 vCPUs (AMD EPYC, Intel Xeon).", "r²SCAN+rVV10 force constants in VASP, 4 runs (99 atoms): 392 to 786 s each on 16 vCPUs (AMD EPYC, Intel Xeon).", "r²SCAN+rVV10 elastic constants in VASP, 6 runs (99 atoms): 654 to 1,378 s each on 16 vCPUs (AMD EPYC, Intel Xeon).", "HSE06 levels in VASP, 4 runs (99 atoms): 118 to 239 s each on 16 vCPUs (AMD EPYC, Intel Xeon).", "r²SCAN optical spectrum in VASP, 4 runs (99 atoms): 479 to 695 s each on 16 vCPUs (AMD EPYC, Intel Xeon).", "r²SCAN response to a field in VASP (again, by damped steps, as the Born charges had missed their sum rule), 3 runs (99 atoms): 1,094 to 2,469 s each on 16 vCPUs (AMD EPYC, Intel Xeon)."]}